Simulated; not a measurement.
{"formula": "Ba2TeSe2", "space_group": "I4/mmm", "property": "point defect", "of": {"defect": "I on Se's site"}, "method": {"name": "DD-RSH-CAM supercell at one k-point, with the atoms held where r²SCAN+rVV10 left them after a search in PBEsol, and corrected for its size", "program": "VASP 6.6.1, with our DFT code for the band gap and the permittivities, and pydefect 0.10.1 for the correction", "known_error": "Seventeen donors' levels were 0.19 eV from measured ones on average, but the six deeper than 0.1 eV were 0.4 off and the worst 1.7."}, "notes": ["Charges from +1 to −1 were calculated, in a supercell of 50 atoms whose images lie 11.0 Å apart. There, at one mean-value k-point, away from Γ, VASP relaxed eleven defect structures with PBEsol, and then, with r²SCAN+rVV10, the best at each charge that the defect held. A relaxation stops, often at its first step in the second functional, once it is predicted to gain under 4 meV more in the first or 8 meV in the second, and that gain is counted. One that runs out of steps may have up to 50 meV left. The size correction (after Kumagai and Oba) uses a static permittivity of 12 to 27 by axis.", "VASP then ran DD-RSH-CAM on four of the defect's structures and on the perfect cell, with the atoms held. Those are the states that were stable in r²SCAN or might become so, and the hybrid hasn't tested any other charge. The valence-band top is the perfect cell's highest level, moved by r²SCAN's step from its k-point to the true top, and the gap of 2.3 eV is DD-RSH-CAM's by our DFT code. These values leave out spin–orbit coupling, which narrows the ground state's gap by 0.09 eV. DD-RSH-CAM's share of exact exchange falls from 100% at short range to 15% at long range, which is the inverse of the crystal's electronic permittivity, and is half way between at 0.4 Å.", "Only the nearest neighbours are listed, so longer bonds may be left out.", "The remaining notes are on the crystal's structure and ground state.", "The gap in r²SCAN+rVV10 is typically 20 to 30% too narrow, by our tests."], "values": {"host_band_gap_eV": 2.26, "stable_charges": [1, -1], "further_charges_may_be_stable": true, "transition_levels": [{"charges": "+1/-1", "above_valence_band_eV": 1.59, "below_conduction_band_eV": 0.67}]}, "structure": {"cell": {"a": 4.527, "c": 16.624}, "sites": [["Ba", "4e", 0, 0, 0.3676], ["Te", "2a", 0, 0, 0], ["Se", "4e", 0, 0, 0.1709]], "relaxed_in": "r²SCAN+rVV10", "starting_structure": "a calculated one from the Alexandria database"}, "ground_state": {"method": "r²SCAN+rVV10", "program": "our DFT code", "energy_above_hull_meV_per_atom": 30, "magnetic_order": "none"}, "notes_on_the_results": {"notes": ["As the Fermi level rises through the gap, the defect's charge goes from +1 to −1. (+1/−1) lies 1.59 eV above the valence-band top and 0.67 eV below the conduction-band bottom. It takes more than one electron at once, but there the charge 0 lies 0.02 eV higher, so near that a negative U isn't shown.", "Counting from the valence-band top, the study from r²SCAN+rVV10's energies, in HSE06's gap of 2.0 eV, has (+1/0) at 1.07 eV; (0/−1) unsettled at 1.67 eV. That puts (+1/0) 0.89 eV below HSE06's conduction-band bottom. That study's energy at a charge of 0 isn't plain r²SCAN's, whose self-interaction tends to spread a carrier. The trapped electron's energy is taken from its orbital, as calculated in the same structure without that carrier.", "At a charge of +1, it has 1 Te at 3.24 Å and 5 Ba at 3.41 to 3.47 Å, where Se had 1 Te at 2.84 Å and 5 Ba at 3.27 Å. At a charge of −1, it has 5 Ba at 3.13 to 3.47 Å, 1 Te at 3.45 Å and 4 Se at 3.74 to 3.78 Å, where Se had 1 Te at 2.84 Å and 5 Ba at 3.27 Å, and lies 0.7 Å off the site.", "With self-interaction taken out, the study in r²SCAN traps an electron 0.89 eV from the conduction-band bottom, at a charge of 0. Methods can differ by half an eV or more on such a carrier, even on one structure."]}, "run_times": {"this_property": ["Our DFT code, r²SCAN DFPT permittivity and Born charges with their ground state (5 atoms, 100 k-points, 600-point k-mesh for the density and further k-points of its own for the field's response): 64 s on 4 vCPUs (AMD EPYC).", "Our DFT code, RPA@r²SCAN dielectric matrix at one q-point with its ground state (5 atoms, 9 k-points, 711 empty bands, 150 eV screening cutoff): 25 s on 16 vCPUs (Intel Xeon).", "Our DFT code, DD-RSH-CAM single point (5 atoms, 75 k-points): 57 s on 16 vCPUs (Intel Xeon).", "Our DFT code, DD-RSH-CAM's screened stand-in single point with band energies (5 atoms, 75 k-points, bands at 6 k-points): 35 s on 16 vCPUs (AMD EPYC).", "Our DFT code, r²SCAN single point, 2 runs (5 atoms): 6 s (75 k-points) and 6 s (243 k-points) on 4 vCPUs (AMD EPYC).", "Our DFT code, r²SCAN single point with band energies, 3 runs (5 atoms, 75 k-points): from 7 s (bands at 16 k-points) to 11 s (bands at 56 k-points) on 4 vCPUs (AMD EPYC), summing to 25 s.", "Our DFT code, HSE06 single point with band energies (5 atoms, 75 k-points, bands at 5 k-points): 60 s on 16 vCPUs (Intel Xeon).", "Our DFT code, r²SCAN single point with band energies (5 atoms, 147 k-points, bands at 4 k-points): 6 s on 4 vCPUs (Intel Xeon).", "Our DFT code, r²SCAN DFPT Γ-point phonons, permittivity and Born charges with their ground state (5 atoms, 100 k-points, 600-point k-mesh for the density and further k-points of its own for the field's response): 98 s on 4 vCPUs (Intel Xeon).", "pydefect, finite-size charge corrections, 27 runs: 2 to 5 s each on 4 vCPUs (AMD EPYC), summing to 91 s.", "Its runs, timed or not, include those on the perfect crystal, and the semilocal search for the defect's structures."]}}